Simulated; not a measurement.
{"formula": "Ca3Mg2In", "space_group": "P4/mmm", "property": "electric field gradients and quadrupole couplings", "method": {"name": "r²SCAN", "program": "dft", "known_error": "In our tests on 74 crystals, 83 quadrupole couplings of various elements lay typically 10% from the measured ones, and within 25% four times in five, though small ones can be far off."}, "notes": ["The gradients are for atoms at rest. Vzz is the tensor's principal value of largest size. A coupling is the size of eQVzz/h, for the isotope's tabulated quadrupole moment Q (Stone, IAEA, INDC(NDS)-0833, 2021). A site's number counts its element's sites in the structure's order.", "Spin–orbit coupling is left out, which can move the gradients at and beside In. In our tests it moved some heavy elements' by next to nothing, and Bi's in Bi₂Se₃ by over half."], "caution": "Some of these results are doubtful; see the notes after them.", "values": {"sites": {"Ca1": {"Vzz_1e21_V_per_m2": -0.44, "asymmetry": 0.0, "isotope": "43Ca", "quadrupole_coupling_size_MHz": 0.433, "highest_NQR_line_MHz": 0.093}, "Ca2": {"Vzz_1e21_V_per_m2": null}, "Mg": {"Vzz_1e21_V_per_m2": 0.29, "asymmetry": 0.0, "isotope": "25Mg", "quadrupole_coupling_size_MHz": 1.38, "highest_NQR_line_MHz": 0.413}, "In": {"Vzz_1e21_V_per_m2": -5.45, "asymmetry": 0.0, "Vzz_axis": "along c", "isotope": "115In", "quadrupole_coupling_size_MHz": 102, "highest_NQR_line_MHz": 17.0}}}, "structure": {"cell": {"a": 3.903, "c": 11.87}, "sites": [["Ca", "1a", 0, 0, 0], ["Ca", "2g", 0, 0, 0.3427], ["Mg", "2h", 0.5, 0.5, 0.1706], ["In", "1d", 0.5, 0.5, 0.5]], "relaxed_in": "r²SCAN", "starting_structure": "a calculated one from the Alexandria database"}, "ground_state": {"method": "r²SCAN", "program": "dft", "energy_above_hull_meV_per_atom": 45, "magnetic_order": "none"}, "notes_on_the_results": {"notes": ["In 10²¹ V/m², Vzz comes out as +0.01 (asymmetry 0.00) at Ca2. That isn't given as a value, since it changes much with the k-points.", "At In, a coarser mesh of k-points changes the gradient by 7%.", "By Löwdin's projections, In's p orbital along the axis of Vzz holds 1.08 electrons, and the two across it 0.81 each on average. These counts move charge from anions to cations, so they compare only between sites with like neighbours, and to about 0.03 electron. In our tests such counts followed large changes of a gradient, but not always those of about 10%.", "At Ca1 and Mg, a coarser mesh of k-points may change the gradient by up to a quarter, or by 0.04 × 10²¹ V/m² where it is small.", "The remaining notes are on the crystal's structure and ground state.", "Another structure of this formula, one from Alexandria in space group Cmmm, lies 8 meV per atom below the crystal."]}, "run_times": {"this_property": ["r²SCAN single point with electric field gradients (6 atoms, 2,250 k-points): 9 s on 16 vCPUs (AMD EPYC).", "r²SCAN single point with electric field gradients (6 atoms, 1,024 k-points): 15 s on 4 vCPUs (AMD EPYC).", "r²SCAN single point (6 atoms, 486 k-points): 13 s on 4 vCPUs (AMD EPYC).", "Together these used 4.3 vCPU-minutes."]}}